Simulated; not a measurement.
{"formula": "Li3CuNp2Se6", "space_group": "C2/m", "property": "magnetic ground state among collinear orders", "method": {"name": "r²SCAN", "program": "dft", "known_error": "On compounds of Ce, Yb and the actinides in our tests, it told rightly whether a magnet has a net moment or is an antiferromagnet in 29 of 41, and gave moments to 30 of 43 that have no magnetic order."}, "notes": ["The moments are spins alone, and a site's is that within a sphere whose radius is about 0.4 of its atom's shortest bond.", "A partly filled 5f shell has several states in r²SCAN, and a calculation can end in one that is up to 0.1 eV per atom above the lowest, with another gap and another ranking of the magnetic orders.", "The moments on neptunium are the spins alone, without the orbital moment, which opposes the spin and is usually as large or larger. The real moments on neptunium, and their order, may be quite different, or they may vanish.", "The fillings of the 5f orbitals in these states weren't compared, so some of the difference between them may not be a coupling of the spins.", "r²SCAN puts the filled 5f levels of neptunium too high and the empty ones too low, so the real gap may be much wider than r²SCAN's."], "caution": "Some of these results are doubtful; see the notes after them.", "values": {"magnetic_order": "antiferromagnetic", "kind_of_order_is_decided_in_this_method": true, "net_moment_μB_per_formula_unit": 0.0, "site_moments_μB": {"Np": [3.07, -3.07]}, "list_of_orders": [{"order": "the ground state's order (spins opposed in all of the Np–Np pairs at 3.98 Å, half at 6.86 Å and none at 6.89 Å)", "energy_meV_per_magnetic_atom": -82}, {"order": "parallel spins", "energy_meV_per_magnetic_atom": 0}, {"order": "spins opposed in none of the Np–Np pairs at 3.98 Å, all at 6.86 Å and none at 6.89 Å", "energy_meV_per_magnetic_atom": 4.9}, {"order": "spins opposed in 1/3 of the Np–Np pairs at 3.98 Å, 1/4 at 6.86 Å and 2/3 at 6.89 Å", "energy_meV_per_magnetic_atom": 35}]}, "structure": {"cell": {"a": 6.896, "b": 11.956, "c": 6.861, "beta": 109.52}, "sites": [["Li", "2a", 0, 0, 0], ["Li", "4g", 0, 0.3326, 0], ["Cu", "2d", 0, 0.5, 0.5], ["Np", "4h", 0, 0.1666, 0.5], ["Se", "4i", 0.2549, 0, 0.7493], ["Se", "8j", 0.2469, 0.3359, 0.7493]], "relaxed_in": "r²SCAN", "starting_structure": "a calculated one from the Alexandria database"}, "ground_state": {"method": "r²SCAN", "program": "dft", "energy_above_hull_meV_per_atom": 59}, "notes_on_the_results": {"notes": ["By their coarse meshes of k-points, the list's energies can be several meV off.", "Spins are opposed in all of the Np–Np pairs at 3.98 Å.", "This is the lowest state found from 12 collinear starts. The list's distances and energies, per Np, are from rougher runs with fewer k-points, on the structure relaxed from parallel spins. With the two compared states relaxed and with the full k-points, this state lies 84 meV per Np below parallel spins. The list leaves out further states, from +36 up. In the list, the states at 0 and +4.9 are metals.", "Its bands and formation energy have no values with spin–orbit coupling, since the further runs for that didn't find the crystal's gap again, even without the coupling.", "The sizes of their spin moments in μB with the coupling, and in brackets without it, are: Np 2.87 (3.04)."]}}